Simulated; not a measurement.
{"formula": "In2CrF6", "space_group": "P-1", "property": "electronic permittivity and Born charges", "method": {"name": "HSE06 perturbation theory, with the ions held, on the structure from r²SCAN+U (U = 1 eV on Cr), in its magnetic order", "program": "dft", "known_error": "In our tests of HSE06 on 15 magnetic insulators, beside four in which it gave no value or didn't finish, the electronic permittivity was typically 6% from the measured one, and no crystal's mean error was much over 10%, except in two compounds of Eu, whose values were 20 and 51% too high."}, "notes": ["The indices and the reflectance, at normal incidence, hold well below the gap and above the vibrations, and the polarisability is by Clausius and Mossotti's relation. A single permittivity is a mean over directions, and the single index and the reflectance follow from the mean electronic permittivity. The principal indices are listed lowest first, and the birefringence is their spread.", "Tensors have x along a and y in the plane of a and b, and a Born tensor is that of the atom at its site's listed position, with a row for each direction of the field. An element's sites are numbered in the structure's order.", "The structure's stability wasn't tested in HSE06.", "The remaining notes are on the crystal's structure and ground state.", "In our tests on five chlorides and bromides, the gap in r²SCAN with a U was up to 1.5 eV too narrow. We have tested no fluoride, whose gap may be several eV too narrow.", "r²SCAN+U can choose the wrong magnetic order, or give one to a crystal that really has none."], "caution": "Some of these results are doubtful; see the notes after them.", "values": {"electronic_permittivity": 2.8, "refractive_index": 1.67, "principal_refractive_indices": [1.591, 1.65, 1.777], "birefringence": 0.186, "reflectance_below_the_gap": 0.064, "electronic_polarisability_Å3_per_formula_unit": 12.3, "electronic_permittivity_tensor": [[2.93, 0.21, -0.05], [0.21, 2.91, -0.12], [-0.05, -0.12, 2.57]], "born_charges_e": [{"site": "In", "mean": 2.71, "tensor": [[2.91, -0.1, -0.04], [-0.17, 2.99, -0.06], [-0.08, -0.06, 2.22]]}, {"site": "Cr", "mean": 2.34, "tensor": [[2.04, 0.55, 0.08], [0.34, 2.31, 0.13], [-0.07, -0.17, 2.65]]}, {"site": "F1", "mean": -1.3, "tensor": [[-1.74, 0.28, -0.15], [0.04, -0.98, -0.39], [-0.08, -0.37, -1.18]]}, {"site": "F2", "mean": -1.22, "tensor": [[-1.17, -0.54, 0.5], [-0.48, -1.2, 0.44], [0.5, 0.5, -1.29]]}, {"site": "F3", "mean": -1.35, "tensor": [[-1.02, 0.08, -0.35], [0.45, -1.97, -0.06], [-0.3, 0.02, -1.07]]}]}, "structure": {"cell": {"a": 5.263, "b": 5.101, "c": 5.265, "alpha": 102.16, "beta": 95.75, "gamma": 85.65}, "sites": [["In", "2i", 0.3381, 0.3259, 0.5509], ["Cr", "1a", 0, 0, 0], ["F", "2i", 0.0373, 0.7324, 0.6607], ["F", "2i", 0.1711, 0.2736, 0.8737], ["F", "2i", 0.3687, 0.9448, 0.2792]], "relaxed_in": "r²SCAN+U (U = 1 eV on Cr)", "starting_structure": "a calculated one from the Alexandria database"}, "ground_state": {"method": "r²SCAN+U", "program": "dft", "energy_above_hull_meV_per_atom": 48, "magnetic_order": "antiferromagnetic"}, "notes_on_the_results": {"notes": ["Where the gap without exact exchange is narrow or closed, as it is here, HSE06's electronic permittivity can be far off."]}, "run_times": {"this_property": ["HSE06 single point (18 atoms, 32 k-points, spin-polarised): 6.7 min on 16 vCPUs (Intel Xeon).", "HSE06 DFPT permittivity and Born charges with their ground state (18 atoms, 32 k-points, further k-points of its own for the field's response, spin-polarised): 11 min on 32 vCPUs (Intel Xeon).", "Together these used 7.7 vCPU-hours."]}}